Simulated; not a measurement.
{"formula": "CdAl4As4Se", "space_group": "R3m", "property": "Pockels effect", "method": {"name": "r²SCAN perturbation theory for χ⁽²⁾, the Raman tensors, the Born charges and the vibrations at Γ, in a clamped cell at 0 K and at low optical frequency", "program": "The DFT code, with our own scripts for combining those by Veithen, Gonze and Ghosez's formula", "known_error": "In our tests on ten bulk crystals with gaps over 1.5 eV in r²SCAN, a main entry was typically 16% from the measured one and 0.6 to 1.3 times it, but three or four times off against films of AlN and GaN, and other entries were rougher."}, "notes": ["r is in Voigt's notation, with x along a and z along c. Symmetry gives the entries that aren't listed, and all change sign in the inverted crystal.", "Each largest value is over all polarisations of the light and directions of the field. The field's sense, which isn't given, is the one that makes r positive, and its parts' signs follow that.", "A field E changes the refractive index n by −n³rE/2.", "The remaining notes are on the crystal's structure and ground state.", "The gap in r²SCAN is typically 20 to 30% too narrow, by our tests."], "values": {"largest_r_pm_per_V": 1.74, "largest_n3r_pm_per_V": 39.9, "largest_n3r_over_the_permittivity_along_the_field_pm_per_V": 3.79, "of_the_largest_r": {"light_polarised": "at θ = 66° from z and φ = −30° from x", "field": "at θ = 76° from z and φ = −30° from x", "electrons_part_pm_per_V": 2.13, "ions_part_pm_per_V": -0.39, "clamped_permittivity_along_the_field": 10.2, "vibrations_that_give_most": [{"frequency_cm-1": 352, "part_pm_per_V": -0.61, "kinetic_energy": "74% on Al and 26% on As"}, {"frequency_cm-1": 162, "part_pm_per_V": 0.16, "kinetic_energy": "65% on Se and 34% on Cd"}]}, "of_the_largest_n3r": {"light_polarised": "along c", "field": "along c", "refractive_index": 2.85, "r_pm_per_V": 1.72, "electrons_part_pm_per_V": 2.29, "ions_part_pm_per_V": -0.57, "vibrations_that_give_most": [{"frequency_cm-1": 353, "part_pm_per_V": -0.44, "kinetic_energy": "79% on Al and 20% on As"}, {"frequency_cm-1": 224, "part_pm_per_V": -0.26, "kinetic_energy": "68% on As and 26% on Cd"}]}, "r_pm_per_V": {"r33": -1.72, "r22": 1.14, "r51": 0.99, "r13": 0.85}, "electrons_parts_pm_per_V": {"r33": -2.29, "r22": 1.48, "r51": 1.1, "r13": 1.14}, "ions_parts_pm_per_V": {"r33": 0.57, "r22": -0.34, "r51": -0.11, "r13": -0.29}, "refractive_indices_for_light_polarised": {"across c": 2.8, "along c": 2.85}}, "structure": {"cell": {"a": 4.05, "c": 50.354}, "sites": [["Cd", "3a", 0, 0, 0], ["Al", "3a", 0, 0, 0.1964], ["Al", "3a", 0, 0, 0.4], ["Al", "3a", 0, 0, 0.5944], ["Al", "3a", 0, 0, 0.7982], ["As", "3a", 0, 0, 0.0512], ["As", "3a", 0, 0, 0.2455], ["As", "3a", 0, 0, 0.4491], ["As", "3a", 0, 0, 0.8473], ["Se", "3a", 0, 0, 0.642]], "relaxed_in": "r²SCAN", "starting_structure": "a calculated one, made by putting other elements into a structure from the Materials Project or the Crystallography Open Database and relaxing it with the learned potential PET-OMat"}, "ground_state": {"method": "r²SCAN", "program": "dft", "energy_above_hull_meV_per_atom": 11, "magnetic_order": "none"}, "notes_on_the_results": {"notes": ["The electrons' response keeps r²SCAN's own gap, which is about 2.1 eV on its k-mesh, though a mesh can miss the band edges. The cell is clamped, as above its acoustic resonances, so the part that a piezoelectric strain adds is left out.", "The ratio of n³r to the clamped permittivity along the field is largest for about the same light and field as n³r."]}, "run_times": {"this_property": ["r²SCAN DFPT Raman tensors and χ⁽²⁾ with their ground state (10 atoms, 49 k-points, 1,323-point k-mesh for the density and further k-points of its own for the field's response): 8.7 min on 16 vCPUs (AMD EPYC).", "r²SCAN DFPT Γ-point phonons, permittivity and Born charges with their ground state (10 atoms, 100 k-points, 675-point k-mesh for the density and further k-points of its own for the field's response): 54 s on 16 vCPUs (AMD EPYC).", "Together these used 2.6 vCPU-hours."]}}